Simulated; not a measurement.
{"material": "amorphous In₆₁Ga₂₉Sn₁₀ oxide", "nominal_atomic_percent": {"Ga": 11.37, "In": 23.92, "O": 60.78, "Sn": 3.92}, "how_its_cells_were_made": "The learned potential PET-MAD-S 1.6 cooled 6 melts of about 100 atoms (starting temperature 3100 to 3600 K) at 68 to 79 K/ps, with its pressure corrected to DFT's, to 45% of their starting temperature, and then to 300 K in a few ps. VASP, in r²SCAN+rVV10 without spin, then relaxed each glass's atoms and volume at 0 K. Springs kept the hot anions from pairing. So fast a quench leaves more disorder than a real glass has, and the composition may really crystallise or unmix.", "cells": 6, "density": {"method": "The volume that VASP's r²SCAN+rVV10 gave after the learned potential's quench.", "known_error": "It was 4% from the measured density (root mean square) in 45 oxide glasses and dense films.", "g_per_cm3": 6.41}, "thermal_conductivity": {"method": "Calculated by the harmonic theory of Allen and Feldman, in r²SCAN+rVV10 without spin, by our plane-wave PAW DFT code. That relaxed each cell's atoms again at its volume, to 0.003 eV/Å, and found its force constants by perturbation theory, at 500 eV and Γ. They were interpolated to 4×4×4 wavevectors, with the long-ranged forces of the Born charges. A mode's diffusivity sums its couplings to the others by the heat flux, and we gave that sum's delta function a Gaussian's standard deviation of 0.99 to 1.1 meV, which is four spacings of the lower half of the modes. The modes have Bose–Einstein statistics, and the structure is frozen at every temperature. Anharmonicity, the long free paths of sound waves, any electrons' heat and a film's interfaces are left out.", "known_error": "It usually reads low, and it failed its check on films. For about 55 bulk oxide glasses at room temperature, it gave a median 0.8 of the measured value, and 0.65 to 1.1 for eight in ten. About a quarter of those were measured as diffusivities, which we multiplied by our own heat capacities. For 19 oxide and nitride films the median was 0.8 too, but that range was 0.5 to 1.6, and it predicted the changes between one laboratory's films no better than assuming none. In–Zn and In–Ga–Zn oxides read 0.45 to 0.75, and no oxide of Hf or Zr could be checked. Other temperatures are nearly unchecked, and the cold values can be much lower still, as Si₃N₄'s was at 100 K.", "numerical_tests": "In tests on three to fourteen oxide cells each, other k-points, a higher cutoff or HSE06 moved the value at 300 K by under 2%. Twice the atoms moved Al₂O₃'s by 2%, and SiO₂'s by −1 ± 8%. VASP's force constants, with our own sum, agreed within 3% in two cells.", "at_300_k_w_per_m_k": 0.765, "its_standard_error_over_the_cells": 0.009, "by_cell_at_300_k_w_per_m_k": {"1": 0.77, "2": 0.759, "3": 0.798, "4": 0.752, "5": 0.731, "6": 0.778}, "thermal_diffusivity_at_300_k_mm2_per_s": 0.307, "by_temperature_w_per_m_k": {"100 K": 0.43, "150 K": 0.565, "200 K": 0.658, "250 K": 0.721, "300 K": 0.765, "400 K": 0.818, "500 K": 0.846, "600 K": 0.863}}, "minimum_thermal_conductivity": {"method": "Cahill and Pohl's formula, for comparison, with the speeds of sound from Voigt's averages of VASP's r²SCAN+rVV10 elastic constants. For those a learned potential proposed how the ions follow a strain.", "known_error": "For about 75 oxides and nitrides, the value at 300 K was a median 1.0 times the measured one, and 0.7 to 1.6 for eight in ten. Such cells' Young's moduli average about a fifth under the measured ones, so the speeds are probably a tenth low.", "longitudinal_and_transverse_speeds_km_per_s": [5.02, 2.56], "at_300_k_w_per_m_k": 0.92, "at_high_temperature_w_per_m_k": 1.0}, "thermodynamics": {"method": "Our harmonic sums over the same r²SCAN+rVV10 modes of our DFT code, at constant volume.", "known_error": "They weren't checked against measurements. They leave out anharmonicity, expansion, the glass transition and the configurational entropy.", "heat_capacity_j_per_g_k": {"100 K": 0.172, "150 K": 0.251, "200 K": 0.311, "250 K": 0.356, "300 K": 0.388, "400 K": 0.429, "500 K": 0.452, "600 K": 0.466}, "vibrational_entropy_at_300_k_j_per_k_and_mole_of_atoms": 21.3, "zero_point_energy_mev_per_atom": 64.1}, "vibrations": {"method": "Our sums over the same harmonic r²SCAN+rVV10 modes and Allen–Feldman diffusivities of our DFT code, with the cells pooled. A participation ratio is 1 where all atoms share a mode's energy equally.", "known_error": "They weren't checked against measurements. In four cells of various glasses, VASP's wavenumbers agreed within about 5 cm⁻¹ (root mean square). So small a cell describes the lowest band poorly, and overstates a localised mode's participation ratio.", "columns": ["per cent of the modes", "their mean diffusivity in mm²/s", "per cent of the conductivity at 300 K", "their mean participation ratio at Γ", "per cent of the infrared intensity at Γ, by the Born charges of every cell"], "by_wavenumber_per_cm": {"0 to 50": [1.8, 0.791, 6.1, 0.17, 0.2], "50 to 100": [8.8, 0.477, 17.4, 0.27, 1.1], "100 to 150": [11.6, 0.41, 19.3, 0.32, 2.3], "150 to 200": [9.9, 0.358, 14.1, 0.38, 4.6], "200 to 250": [8.9, 0.282, 9.5, 0.38, 6.2], "250 to 300": [7.6, 0.216, 6.0, 0.36, 7.4], "300 to 350": [6.5, 0.205, 4.6, 0.31, 8.3], "350 to 400": [5.8, 0.222, 4.2, 0.26, 11.7], "400 to 450": [6.2, 0.244, 4.5, 0.25, 15.5], "450 to 500": [6.5, 0.253, 4.6, 0.25, 15.0], "500 to 550": [6.3, 0.231, 3.7, 0.26, 7.6], "550 to 600": [5.5, 0.205, 2.6, 0.22, 6.8], "600 to 650": [5.0, 0.165, 1.7, 0.17, 5.2], "650 to 700": [4.5, 0.138, 1.2, 0.13, 4.3], "700 to 750": [3.2, 0.076, 0.4, 0.08, 2.4], "750 to 800": [1.4, 0.039, 0.1, 0.04, 1.0], "800 to 850": [0.6, 0.009, 0.0, 0.03, 0.4]}}, "dielectric_response": {"method": "Perturbation theory in r²SCAN+rVV10 by our DFT code, on a shifted 2×2×2 mesh, with the ions' part from the harmonic modes at Γ. One soft mode can dominate that part in a cell, so these are medians over every cell.", "known_error": "These weren't themselves checked against measurements. In 356 oxide cells both constants were a median 2% above those of a method in VASP, whose static constant erred by about 25% against measured oxides. That one was 1.6 to 1.8 times too high for five of nine films with much La or Zr, and only 0.4 to 0.6 of the four highest measured constants, those of Nb₂O₅, SrTa₂O₆, LaLuO₃ and a bismuth borate.", "electronic_dielectric_constant": 4.2, "static_dielectric_constant": 14.3, "mean_born_charges_e": {"Ga": 2.97, "In": 3.27, "O": -2.09, "Sn": 3.89}}, "run_times": ["r²SCAN+rVV10 relaxation, perturbation theory with a field and Allen–Feldman sums in our DFT code, 6 runs (97 to 102 atoms): 535 to 745 s each on 16 vCPUs (AMD EPYC)."]}